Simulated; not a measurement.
{"formula": "PdSe", "space_group": "P4_2/mbc", "property": "the gap and the moments in HISS, a hybrid with two range separations", "method": {"name": "a middle-range hybrid, starting from the crystal as relaxed in r²SCAN", "program": "dft", "run_in": "HISS", "in_general": "HISS has exact exchange only at middle range (Lucero et al., 2012). Spin–orbit coupling and zero-point motion are left out. Allowing for those, in our tests it usually beat HSE06 in main-group semiconductors above 1.5 eV (tetrahedral ones mostly within 0.3), copper and silver halides, and wide-gap ionic crystals, though there it stays too narrow. Narrower gaps were too wide, and transition-metal oxides' by up to 3 eV. The DFT code gives the levels and the moments, and our own scripts find the band edges among them.", "caveats": ["The authors of HISS fitted its three parameters partly to the band gaps of a small set of solids, and this crystal may have been among them."]}, "notes": ["The DFT code calculated the crystal as relaxed in r²SCAN, with no atom moved, in HISS, which has exact exchange only at middle range, on PBE: at most 36%, where two electrons are 0.8 Å apart, and none where they meet or are far apart."], "structure": {"cell": {"a": 11.688, "c": 7.057}, "sites": [["Pd", "8g", 0.1128, 0.6128, 0.25], ["Pd", "8h", 0.0448, 0.1303, 0], ["Pd", "8h", 0.2314, 0.3578, 0], ["Se", "8g", 0.4036, 0.9036, 0.25], ["Se", "16i", 0.1103, 0.823, 0.2245]], "relaxed_in": "r²SCAN", "starting_structure": "a measured one from the Crystallography Open Database"}, "values": {"band_gap_by_HISS_in_eV": 1.32, "excess_of_the_least_direct_gap_over_the_band_gap_by_HISS_in_eV": 0.08}, "notes_on_the_results": {"notes": ["Band gap (HISS): 1.32 eV, indirect, from Z to a point near k = (0.47, 0, 0.5). At their nearest, the two edges' k-points lie 0.25 Å⁻¹ apart. The least direct gap is 1.39 eV, at a point near k = (0.42, 0, 0.5). r²SCAN's own gap is 0.35 eV, from Γ to a point near k = (0.47, 0, 0.5), and its least direct gap is 0.50 eV. Here k is in the reciprocal axes of the conventional cell."]}, "run_times": {"this_calculation": ["HISS single point with band energies (48 atoms, 4 k-points, bands at 9 k-points): 8.0 min on 32 vCPUs (AMD EPYC)."]}}